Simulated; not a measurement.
{"formula": "ScHfCo10", "space_group": "Pmmm", "property": "plasma frequency and Fermi velocity", "method": {"name": "r²SCAN", "program": "The DFT code and BoltzTraP2 26.3.1", "known_error": "In our tests on 28 metals, its plasma frequencies missed the measured ones by 13% in the median and were mostly too high, most of all in the magnets Fe and FeSn, at 1.7 and 2.6 times the measured."}, "notes": ["BoltzTraP2 interpolated the bands from 1512 irreducible k-points. The sums over the Fermi surface are at 300 K, without spin–orbit coupling. The plasma frequency is Drude's, unscreened. All electrons are taken to have one mean free path λ, which isn't calculated. Correlations that make electrons heavier are left out.", "These are the figures of the magnetic order that is given, and can change much with that order.", "The remaining notes are on the crystal's structure and ground state.", "r²SCAN puts the magnetic metals Cr, Fe and Co too low in energy beside many of their compounds, so one that has been made can seem unstable, most of all where that element is among its competing phases.", "r²SCAN can give a metal moments that are too large, or that the real one lacks, and can choose the wrong order."], "structure": {"cell": {"a": 3.951, "b": 4.759, "c": 8.205}, "sites": [["Sc", "1a", 0, 0, 0], ["Hf", "1g", 0, 0.5, 0.5], ["Co", "1d", 0.5, 0, 0.5], ["Co", "1f", 0.5, 0.5, 0], ["Co", "2q", 0, 0, 0.3343], ["Co", "2r", 0, 0.5, 0.1643], ["Co", "4v", 0.5, 0.2503, 0.2512]], "relaxed_in": "r²SCAN", "starting_structure": "a calculated one from the Alexandria database"}, "values": {"plasma_frequency_eV": 4.02, "rms_fermi_velocity_1e5_m_per_s": 3.09, "resistivity_times_mean_free_path_1e-16_ohm_m2": 12.3, "lowest_plasma_frequency_eV": 3.66, "highest_plasma_frequency_eV": 4.61, "resistivity_times_mean_free_path_along_best_axis_1e-16_ohm_m2": 11.2, "resistivity_times_mean_free_path_along_worst_axis_1e-16_ohm_m2": 13.1, "spin_polarisation_of_current_percent": 58}, "ground_state": {"method": "r²SCAN", "program": "dft", "energy_above_hull_meV_per_atom": 68, "magnetic_order": "ferromagnetic"}, "notes_on_the_results": {"notes": ["The plasma frequency is 4.61 eV along a, 3.73 along b and 3.66 along c, with a root mean square of 4.02.", "The resistivity times λ is 11.2 × 10⁻¹⁶ Ω m² along a, 12.9 along b and 13.1 along c, with a harmonic mean of 12.3.", "The mean plasma frequency is 3.57 eV for the majority spin and 1.85 eV for the minority spin, which add in squares. In these sums the two spins have 0.19 and 0.64 states per eV and atom, with root-mean-square velocities of 5.70 and 1.62 × 10⁵ m/s. With one relaxation time, the current's spin polarisation is 58%, in favour of the majority spin."]}, "run_times": {"this_property": ["r²SCAN single point with band energies, 12 runs (12 atoms, 576 k-points, spin-polarised): from 44 s (bands at 92 k-points) to 1.7 min (bands at 320 k-points) on 16 vCPUs (Intel Xeon), summing to 14 min.", "BoltzTraP2, band interpolation and Boltzmann transport, 4 runs (12 atoms, 22 bands): from 10 s (92 irreducible k-points) to 27 s (1,512 irreducible k-points) on 4 vCPUs (AMD EPYC), summing to 63 s.", "Together these used 3.8 vCPU-hours."]}}